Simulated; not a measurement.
{"formula": "CuGa0.375B0.625S2", "space_group": "I-42d", "property": "random alloy", "of": {"alloy": "CuGa1-xBxS2", "x": 0.625}, "method": {"name": "r²SCAN on a special quasirandom cell of 128 atoms, at 0 K and without the entropy of mixing; the gap is HSE06's without spin–orbit coupling, self-consistent on one k-point, plus what a dense mesh adds in the end members, and with degenerate band edges averaged", "program": "The DFT code, and icet 4.0 for the arrangement", "known_error": "In our tests on seven alloys with a gap and no moments, whose interaction parameters were between 0 and 0.25 eV, those lay 0.03 eV from measured or fitted values on average, usually above."}, "notes": ["The distances are means over each shared site's 4 nearest atoms."], "values": {"band_gap_eV": null, "end_members_gaps_in_this_structure_eV": {"CuGaS2": 2.15, "CuBS2": 2.76}, "mixing_energy_meV_per_atom": 32.4, "interaction_parameter_eV_per_shared_site": 0.553, "formation_energy_eV_per_atom": -0.513, "density_g_per_cm3": 4.25, "volume_Å3_per_atom": 15.68, "volume_above_vegards_law_percent": 0.1, "mean_nearest_neighbour_distances_Å": {"Ga–S": 2.26, "B–S": 1.97}}, "structure": {"cell": {"a": 5.107, "c": 9.618}, "sites": [["Cu", "4a", 0, 0, 0], [{"Ga": 0.375, "B": 0.625}, "4b", 0, 0, 0.5], ["S", "8d", 0.2831, 0.25, 0.125]], "relaxed_in": "r²SCAN", "starting_structure": "one between the relaxed CuGaS2 and CuBS2, both begun in the structure of CuGaS2, which is a measured one from the Crystallography Open Database"}, "ground_state": {"method": "r²SCAN", "program": "dft", "energy_above_hull_meV_per_atom": 32}, "notes_on_the_results": {"notes": ["Its gap in HSE06 has no value. Taken as they stand, this cell's levels give 2.91 eV, but that is 0.4 eV above the line between the end members' gaps, and so small a cell probably lacks the clusters that would narrow it.", "The structure is the supercell's average, in CuGaS2's symmetry, and the atoms lie up to 0.37 Å from its sites. A learned potential took the relaxation's first steps, and DFT finished it.", "The formation energy is relative to fcc Cu, α-rhombohedral B, α-Ga and orthorhombic S₈."]}, "run_times": {"this_property": ["r²SCAN single point, 2 runs (8 atoms): 7 s (75 k-points, spin-polarised) and 12 s (245 k-points) on 4 vCPUs.", "r²SCAN relaxation (8 atoms, 75 k-points, 4 steps): 6 s on 4 vCPUs (AMD EPYC 9R45).", "r²SCAN single point with band energies, 2 runs (8 atoms, 75 k-points): 4 s (bands at 3 k-points) and 11 s (bands at 61 k-points) on 4 vCPUs (AMD EPYC).", "The learned potential PET-MAD, first guess at the structure, which DFT may not use (8 atoms): 10 s on 4 vCPUs (AMD EPYC).", "r²SCAN single point, 5 runs (8 atoms): from 4 s to 9 s (both of those: 128 k-points) on 4 vCPUs (AMD EPYC), summing to 28 s.", "r²SCAN relaxation, 3 runs (8 atoms, 75 k-points): from 4 s (2 steps) to 6 s (6 steps) on 4 vCPUs (AMD EPYC), summing to 16 s.", "r²SCAN relaxation (128 atoms, 2×2×2 k-mesh, 4 steps): 2.1 min on 16 vCPUs (Intel Xeon).", "r²SCAN single point with band energies, 4 runs (8 atoms): from 3 s (75 k-points, bands at 3 k-points) to 4 s (75 k-points, bands at 61 k-points) on 4 vCPUs (AMD EPYC), summing to 13 s.", "r²SCAN single point with band energies (128 atoms, 1 k-point, bands at 1 k-point): 33 s on 16 vCPUs (Intel Xeon).", "The learned potential PET-MAD, relaxations of the shaken end members, with the choice of their supercell (128 atoms): 71 s on 4 vCPUs (AMD EPYC).", "HSE06 single point with band energies, 4 runs (8 atoms, bands at 2 k-points): from 6 s (75 k-points) to 33 s (5×5×5 k-mesh) on 16 vCPUs, summing to 57 s.", "icet and the learned potential PET-MAD, search for a special quasirandom structure, and its relaxation to start DFT from (128 atoms): 87 s on 4 vCPUs (AMD EPYC).", "r²SCAN+SOC single point with band energies, 2 runs (8 atoms, 16 k-points, bands at 2 k-points): 4 to 6 s each on 4 vCPUs (AMD EPYC).", "HSE06 single point with unfolded bands (128 atoms, 1 k-point, bands at 1 k-point): 18 min on 32 vCPUs (Intel Xeon).", "Together these used 11 vCPU-hours.", "Its runs, timed or not, include those on its pure end members."]}}